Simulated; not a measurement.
{"material": "HfPt₃ on GaAs(001)", "family": "metallic compounds on III–V and II–VI semiconductors", "design": {"semiconductor": "GaAs", "face": "(001)", "contact": "HfPt3"}, "name": "HfPt₃ on GaAs(001)", "semiconductor": "GaAs", "semiconductor_face": "(001)", "contact": "HfPt3", "contact_structure": "relaxed from COD 1523507", "contact_space_group": "P6_3/mmc", "spin": "none, so any magnetic order is left out", "terminating_element": null, "segregated_element": null, "method": "Periodic cells of alternating semiconductor and contact, each with two interfaces and its own orientation of the contact, which takes the strain. The learned potential PET-MAD chose each cell's endings and arrangement. Our DFT code then relaxed all but the semiconductor's middle in r²SCAN (PAW, 480 eV). A barrier joins r²SCAN's Fermi level to the bulk's HSE06 band edges through the electrostatic potential in that middle, with spin–orbit coupling in the valence edge. It and the interface energy are means of the cell's two interfaces. The interface energy is against the bulk semiconductor and the strained contact, whose strain energy is the learned potential's, at the chemical potentials given, which are in the middle of any range that is left free, and against the pure element for any added atoms. That with no reservoir has each cell at the potentials that favour it least, of those that the two crystals allow. A relaxation has settled once its forces are under 0.12 eV/Å and the next step promises under 0.03 eV, or once they are under 0.35 eV/Å and two steps have gained under 0.03 eV.", "check_against_measurements": {"summary": "This method failed its comparison with measurements on such contacts. Against 47 published barriers of cleanly laid contacts on III–V crystals, nearly all pure metals and two on an antimony-covered face, it was 0.30 eV off (root mean square), and 0.19 eV too low on average. The difference between two contacts on one crystal was 0.22 eV off, which is worse than the 0.17 eV of predicting none, though the difference between two semiconductors under one metal did beat that. These compounds, the ordered alloys and interface energies are unchecked. So these values are this method's, and aren't known to be a real contact's.", "properties": {}}, "notes": ["with one cell, the barrier is that of the arrangement found, and another search could give a different one", "arsenic's chemical potential is against its layers as r²SCAN relaxed them, which lie much further apart than in grey arsenic", "every interface is clean and at 0 K; the search lets the outer 3 to 4 Å of each crystal mix, which for a reactive metal can take up most or all of the contact, as that may be only 11 Å thick", "the search is short and can miss the lowest arrangement, and the barriers have no image lowering or band bending", "the k-mesh is shifted to leave out the zone's centre, so states at a band's very edge aren't sampled; a negative barrier means that the Fermi level lies in the band, and its size is rough", "VASP supplied the band edges' small steps from the k-mesh to the true extrema, and the spin–orbit shift"], "electron_barrier_eV": 0.65, "hole_barrier_eV": 0.57, "hse06_band_gap_eV": 1.23, "interface_energy_J_per_m2": 1.19, "interface_energy_with_no_reservoir_J_per_m2": 1.57, "values_are": "means over the cells", "cells_without_a_result": 0, "barrier_standard_error_eV": 0.14, "barrier_standard_error_is": "from the 0.14 eV by which such a contact's cells usually scatter", "chemical_potentials_against_the_elements_eV": {"Ga": -0.45, "As": -0.45, "Hf": -2.3, "Pt": -0.77}, "cells": [{"contact_face": "(0001)", "contact_strains_percent": [0.1, -3.7], "area_angstrom2": 80.4, "formula": "As35Ga40Hf21Pt65", "electron_barrier_eV": 0.65, "hole_barrier_eV": 0.57, "interface_energy_J_per_m2": 1.19, "rough_electron_barriers_at_the_semiconductors_upper_and_lower_faces_from_the_field_in_its_middle_eV": [0.7, 0.6], "k_mesh": [6, 2, 1], "largest_force_eV_per_angstrom": 0.086, "relaxation_settled": true, "thickest_mixed_layer_angstrom": 0.4, "contact_atoms": 86, "contact_atoms_over_3.6_angstrom_from_the_semiconductors": 61, "structure_from_the_learned_potential": {"lattice_angstrom": [[4.01, 4.01, 0.0], [-12.029, 8.019, 0.0], [0.585, -3.566, 38.618]], "species": ["Pt", "Pt", "Pt", "Pt", "Pt", "Pt", "Pt", "Pt", "Pt", "Hf", "Hf", "Hf", "Hf", "Hf", "Hf", "Pt", "Pt", "Pt", "Pt", "Pt", "Pt", "Pt", "Pt", "Pt", "Pt", "Ga", "Ga", "Ga", "Ga", "Ga", "As", "As", "As", "As", "As", "Ga", "Ga", "Ga", "Ga", "Ga", "As", "As", "As", "As", "As", "Ga", "Ga", "Ga", "Ga", "Ga", "As", "As", "As", "As", "As", "Ga", "Ga", "Ga", "Ga", "Ga", "As", "As", "As", "As", "As", "Ga", "Ga", "Ga", "Ga", "Ga", "As", "As", "As", "As", "As", "Ga", "Ga", "Ga", "Ga", "Ga", "As", "As", "As", "As", "As", "Ga", "Ga", "Ga", "Ga", "Ga", "As", "As", "As", "As", "As", "Ga", "Ga", "Pt", "Ga", "Ga", "Ga", "Pt", "Pt", "Pt", "Pt", "Pt", "Pt", "Pt", "Pt", "Pt", "Hf", "Hf", "Hf", "Hf", "Hf", "Hf", "Pt", "Pt", "Pt", "Pt", "Pt", "Pt", "Pt", "Pt", "Pt", "Pt", "Pt", "Pt", "Pt", "Pt", "Pt", "Pt", "Pt", "Pt", "Hf", "Hf", "Hf", "Pt", "Pt", "Pt", "Pt", "Pt", "Pt", "Hf", "Hf", "Hf", "Pt", "Pt", "Pt", "Pt", "Pt", "Pt", "Pt", "Pt", "Pt", "Pt", "Pt", "Pt", "Hf", "Hf", "Hf"], "cartesian_positions_angstrom": [[-2.418, 2.741, -14.703], [0.276, 2.079, -14.674], [-9.121, 9.418, -14.648], [-1.073, 7.411, -14.68], [-7.083, 11.472, -14.608], [-0.385, 4.775, -14.69], [-6.436, 8.722, -14.591], [-5.757, 6.084, -14.593], [-3.796, 8.042, -14.563], [2.297, 4.088, -14.492], [-8.444, 6.727, -14.456], [-3.094, 5.39, -14.496], [-0.862, 3.211, -12.496], [-7.609, 9.889, -12.425], [-6.198, 4.49, -12.426], [1.728, 2.457, -12.237], [-1.465, 5.881, -12.296], [1.098, 5.215, -12.253], [-9.606, 7.821, -12.151], [-0.249, 0.552, -12.065], [-6.828, 7.132, -12.166], [-3.509, 3.859, -12.217], [-4.86, 9.172, -12.13], [-4.168, 6.508, -11.918], [-7.855, 8.561, -10.085], [-2.417, 5.917, -10.086], [-5.855, 10.155, -10.009], [-1.837, 1.65, -10.1], [-5.778, 6.216, -9.981], [-9.79, 10.114, -9.903], [-6.026, 4.013, -8.72], [-2.01, 3.877, -8.722], [-10.047, 8.043, -8.443], [2.0, 3.975, -8.394], [-5.967, 8.058, -8.403], [-4.01, 3.957, -7.236], [-0.106, 4.032, -7.129], [-3.855, 8.05, -7.082], [-8.033, 8.014, -7.031], [-0.026, 0.004, -6.989], [-0.006, 2.045, -5.665], [-8.009, 6.005, -5.649], [-8.013, 10.014, -5.638], [-0.022, 6.028, -5.706], [-3.998, 5.978, -5.746], [-6.015, 10.024, -4.253], [-2.005, 6.015, -4.253], [-6.015, 6.015, -4.253], [2.005, 2.005, -4.253], [-2.005, 2.005, -4.253], [-10.024, 8.019, -2.835], [-6.015, 4.01, -2.835], [-6.015, 8.019, -2.835], [2.005, 4.01, -2.835], [-2.005, 4.01, -2.835], [-4.01, 8.019, -1.418], [0.0, 4.01, -1.418], [-4.01, 4.01, -1.418], [-8.019, 8.019, -1.418], [0.0, 0.0, -1.418], [-8.019, 6.015, 0.0], [0.0, 6.015, 0.0], [-4.01, 6.015, 0.0], [-8.019, 10.024, 0.0], [0.0, 2.005, 0.0], [-2.005, 6.015, 1.418], [2.005, 2.005, 1.418], [-2.005, 2.005, 1.418], [-6.015, 6.015, 1.418], [-6.015, 10.024, 1.418], [-2.005, 8.019, 2.835], [2.005, 4.01, 2.835], [-2.005, 4.01, 2.835], [-6.015, 8.019, 2.835], [-10.024, 8.019, 2.835], [0.0, 4.01, 4.253], [-8.019, 8.019, 4.253], [0.0, 0.0, 4.253], [-4.01, 4.01, 4.253], [-4.01, 8.019, 4.253], [-0.009, 6.015, 5.654], [-7.968, 10.02, 5.679], [0.018, 2.026, 5.661], [-4.046, 5.997, 5.704], [-8.059, 6.007, 5.706], [-9.977, 9.967, 7.028], [-2.01, 2.057, 7.029], [-2.001, 6.0, 7.072], [-6.078, 6.009, 7.139], [-6.024, 9.929, 7.197], [2.204, 4.059, 8.469], [-10.141, 8.038, 8.529], [-2.065, 7.955, 8.534], [-1.912, 4.012, 8.569], [-6.076, 7.925, 8.693], [-4.051, 4.159, 9.913], [0.192, 3.344, 9.958], [0.067, 0.817, 9.956], [-8.265, 8.103, 10.038], [-3.987, 7.529, 10.099], [-2.477, 1.748, 10.314], [-4.301, 5.672, 11.881], [-9.56, 6.99, 12.048], [-10.285, 9.662, 12.073], [-2.302, 7.683, 12.139], [-3.695, 2.983, 12.15], [-7.562, 9.033, 12.164], [-0.923, 2.294, 12.193], [-4.951, 8.363, 12.225], [0.989, 4.258, 12.24], [-8.288, 11.619, 12.362], [-1.672, 4.978, 12.425], [-6.944, 6.339, 12.459], [-9.18, 8.522, 14.416], [-3.812, 7.212, 14.465], [-2.496, 1.846, 14.544], [-3.199, 4.53, 14.585], [2.144, 3.153, 14.564], [-5.794, 5.2, 14.595], [-1.152, 6.544, 14.593], [-7.141, 10.525, 14.586], [0.169, 1.167, 14.598], [-0.514, 3.818, 14.611], [-6.486, 7.896, 14.63], [-8.501, 5.871, 14.646], [-10.294, 9.643, 16.912], [-4.944, 8.304, 16.955], [-3.621, 2.961, 16.949], [-0.954, 2.293, 16.946], [-7.63, 8.978, 16.934], [-2.285, 7.639, 16.935], [-9.629, 6.982, 16.938], [-4.279, 5.642, 16.951], [1.056, 4.301, 16.922], [-8.297, 11.647, 16.947], [-6.95, 6.306, 16.989], [-1.618, 4.969, 16.981], [-8.751, 10.072, 19.274], [-3.404, 8.739, 19.304], [-2.082, 3.394, 19.302], [-8.086, 7.435, 19.293], [-2.751, 6.097, 19.31], [2.592, 4.759, 19.271], [0.602, 2.745, 19.288], [-6.076, 9.431, 19.291], [-4.747, 4.087, 19.318], [-10.73, 8.099, 19.267], [-5.382, 6.757, 19.315], [-0.051, 5.424, 19.297], [-9.625, 6.977, 21.621], [-4.289, 5.638, 21.691], [1.058, 4.307, 21.619], [-0.956, 2.287, 21.626], [-7.63, 8.97, 21.649], [-2.293, 7.635, 21.668], [-10.297, 9.637, 21.61], [-4.95, 8.302, 21.656], [-3.625, 2.957, 21.679], [-8.293, 11.648, 21.582], [-6.956, 6.304, 21.642], [-1.626, 4.965, 21.636]]}, "structure_relaxed_in_r2scan": {"lattice_angstrom": [[4.01, 4.01, 0.0], [-12.029, 8.019, 0.0], [0.581, -3.592, 38.582]], "species": ["Pt", "Pt", "Pt", "Pt", "Pt", "Pt", "Pt", "Pt", "Pt", "Hf", "Hf", "Hf", "Hf", "Hf", "Hf", "Pt", "Pt", "Pt", "Pt", "Pt", "Pt", "Pt", "Pt", "Pt", "Pt", "Ga", "Ga", "Ga", "Ga", "Ga", "As", "As", "As", "As", "As", "Ga", "Ga", "Ga", "Ga", "Ga", "As", "As", "As", "As", "As", "Ga", "Ga", "Ga", "Ga", "Ga", "As", "As", "As", "As", "As", "Ga", "Ga", "Ga", "Ga", "Ga", "As", "As", "As", "As", "As", "Ga", "Ga", "Ga", "Ga", "Ga", "As", "As", "As", "As", "As", "Ga", "Ga", "Ga", "Ga", "Ga", "As", "As", "As", "As", "As", "Ga", "Ga", "Ga", "Ga", "Ga", "As", "As", "As", "As", "As", "Ga", "Ga", "Pt", "Ga", "Ga", "Ga", "Pt", "Pt", "Pt", "Pt", "Pt", "Pt", "Pt", "Pt", "Pt", "Hf", "Hf", "Hf", "Hf", "Hf", "Hf", "Pt", "Pt", "Pt", "Pt", "Pt", "Pt", "Pt", "Pt", "Pt", "Pt", "Pt", "Pt", "Pt", "Pt", "Pt", "Pt", "Pt", "Pt", "Hf", "Hf", "Hf", "Pt", "Pt", "Pt", "Pt", "Pt", "Pt", "Hf", "Hf", "Hf", "Pt", "Pt", "Pt", "Pt", "Pt", "Pt", "Pt", "Pt", "Pt", "Pt", "Pt", "Pt", "Hf", "Hf", "Hf"], "cartesian_positions_angstrom": [[-2.421, 2.742, -14.683], [0.292, 2.092, -14.658], [-9.11, 9.425, -14.639], [-1.066, 7.419, -14.674], [-7.054, 11.519, -14.588], [-0.367, 4.8, -14.67], [-6.408, 8.747, -14.584], [-5.73, 6.117, -14.576], [-3.796, 8.06, -14.536], [2.303, 4.099, -14.481], [-8.427, 6.741, -14.441], [-3.07, 5.4, -14.511], [-0.847, 3.242, -12.487], [-7.591, 9.943, -12.46], [-6.191, 4.502, -12.433], [1.741, 2.485, -12.207], [-1.463, 5.904, -12.304], [1.106, 5.228, -12.252], [-9.582, 7.87, -12.136], [-0.23, 0.579, -12.068], [-6.812, 7.17, -12.168], [-3.497, 3.886, -12.262], [-4.853, 9.196, -12.113], [-4.167, 6.522, -11.94], [-7.879, 8.558, -10.11], [-2.364, 5.922, -10.1], [-5.865, 10.192, -10.035], [-1.818, 1.6, -10.117], [-5.744, 6.215, -9.993], [-9.892, 10.062, -9.868], [-6.041, 4.011, -8.707], [-2.012, 3.871, -8.727], [-10.061, 8.02, -8.393], [1.993, 3.957, -8.381], [-6.005, 8.061, -8.415], [-4.005, 3.941, -7.239], [-0.116, 4.03, -7.127], [-3.875, 8.044, -7.088], [-8.041, 8.006, -7.003], [-0.049, -0.004, -6.971], [-0.009, 2.045, -5.658], [-8.013, 5.992, -5.637], [-8.016, 10.012, -5.62], [-0.02, 6.024, -5.695], [-4.004, 5.97, -5.745], [-6.015, 10.024, -4.253], [-2.005, 6.015, -4.253], [-6.015, 6.015, -4.253], [2.005, 2.005, -4.253], [-2.005, 2.005, -4.253], [-10.024, 8.019, -2.835], [-6.015, 4.01, -2.835], [-6.015, 8.019, -2.835], [2.005, 4.01, -2.835], [-2.005, 4.01, -2.835], [-4.01, 8.019, -1.418], [0.0, 4.01, -1.418], [-4.01, 4.01, -1.418], [-8.019, 8.019, -1.418], [0.0, 0.0, -1.418], [-8.019, 6.015, 0.0], [0.0, 6.015, 0.0], [-4.01, 6.015, 0.0], [-8.019, 10.024, 0.0], [0.0, 2.005, 0.0], [-2.005, 6.015, 1.418], [2.005, 2.005, 1.418], [-2.005, 2.005, 1.418], [-6.015, 6.015, 1.418], [-6.015, 10.024, 1.418], [-2.005, 8.019, 2.835], [2.005, 4.01, 2.835], [-2.005, 4.01, 2.835], [-6.015, 8.019, 2.835], [-10.024, 8.019, 2.835], [0.0, 4.01, 4.253], [-8.019, 8.019, 4.253], [0.0, 0.0, 4.253], [-4.01, 4.01, 4.253], [-4.01, 8.019, 4.253], [-0.012, 6.017, 5.641], [-7.958, 10.017, 5.671], [0.024, 2.022, 5.648], [-4.044, 5.996, 5.686], [-8.065, 6.007, 5.697], [-9.973, 9.967, 7.028], [-2.006, 2.045, 7.016], [-2.006, 5.98, 7.06], [-6.074, 5.998, 7.116], [-6.022, 9.946, 7.218], [2.166, 4.059, 8.434], [-10.112, 8.054, 8.541], [-2.071, 7.942, 8.503], [-1.912, 3.989, 8.558], [-6.07, 7.903, 8.67], [-4.086, 4.129, 9.917], [0.198, 3.366, 9.983], [0.047, 0.839, 9.927], [-8.256, 8.09, 10.073], [-3.988, 7.572, 10.116], [-2.406, 1.703, 10.358], [-4.309, 5.651, 11.914], [-9.571, 6.993, 12.084], [-10.302, 9.673, 12.137], [-2.302, 7.668, 12.117], [-3.686, 2.98, 12.115], [-7.563, 9.043, 12.176], [-0.934, 2.31, 12.262], [-4.952, 8.363, 12.214], [0.968, 4.266, 12.247], [-8.276, 11.639, 12.365], [-1.681, 5.012, 12.453], [-6.933, 6.337, 12.467], [-9.161, 8.512, 14.409], [-3.809, 7.206, 14.455], [-2.487, 1.83, 14.562], [-3.194, 4.512, 14.596], [2.145, 3.146, 14.572], [-5.786, 5.186, 14.59], [-1.132, 6.557, 14.604], [-7.135, 10.522, 14.594], [0.193, 1.185, 14.601], [-0.491, 3.826, 14.624], [-6.467, 7.906, 14.629], [-8.501, 5.852, 14.647], [-10.298, 9.645, 16.918], [-4.948, 8.306, 16.944], [-3.624, 2.968, 16.95], [-0.954, 2.291, 16.94], [-7.637, 8.977, 16.919], [-2.288, 7.643, 16.927], [-9.63, 6.989, 16.929], [-4.277, 5.645, 16.945], [1.055, 4.301, 16.913], [-8.292, 11.643, 16.952], [-6.951, 6.309, 16.981], [-1.623, 4.972, 16.983], [-8.767, 10.071, 19.267], [-3.419, 8.743, 19.298], [-2.098, 3.394, 19.294], [-8.095, 7.45, 19.279], [-2.761, 6.119, 19.302], [2.577, 4.778, 19.264], [0.594, 2.758, 19.282], [-6.089, 9.446, 19.274], [-4.759, 4.104, 19.306], [-10.727, 8.118, 19.264], [-5.378, 6.778, 19.302], [-0.051, 5.44, 19.286], [-9.62, 6.978, 21.615], [-4.283, 5.641, 21.681], [1.059, 4.314, 21.609], [-0.954, 2.286, 21.614], [-7.632, 8.97, 21.636], [-2.295, 7.635, 21.667], [-10.294, 9.642, 21.606], [-4.953, 8.301, 21.644], [-3.621, 2.965, 21.665], [-8.29, 11.649, 21.567], [-6.954, 6.304, 21.61], [-1.622, 4.971, 21.61]]}}], "notes_on_the_results": {"notes": ["the search could add or remove atoms at the chemical potentials given, as if from a reservoir, and the interface energy includes what that gained; had the two crystals been their only source, with pure elements left over, the same cells would give 1.57 J/m², or less if those elements reacted in turn", "the calculated gap is 0.2 to 0.4 eV narrower than the measured one"]}, "run_times": ["structure search with the learned potential PET-MAD (161 atoms): 1,309 s on 16 vCPUs (AMD EPYC).", "r²SCAN relaxation in our DFT code (161 atoms): 226 s on 16 vCPUs (AMD EPYC).", "r²SCAN single point in our DFT code (161 atoms): 413 s on 60 vCPUs (AMD EPYC)."]}